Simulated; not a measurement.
{"formula": "LiLa2OsO6", "space_group": "P2_1/c", "property": "surface energy and band edges", "of": {"face": "(0 0 1)", "termination": "half a plane of La2O2, with 2 O at 1.59 Å, LiOs at 1.93 Å, 2 O at 2.28 Å, La2O2 at 3.90 Å and 2 O at 5.53 Å beneath it as cut"}, "method": {"name": "r²SCAN on a slab, with HSE06 for the band edges that are marked so", "program": "dft", "known_error": "Magnets with a gap are untested, and on ten faces of other crystals ionisation energies were on average 0.8 eV too low in r²SCAN and 0.4 eV off in HSE06, and up to 1.7 and 1.1 too low."}, "notes": ["The slab was started in the crystal's magnetic order, and no other was tried at the face.", "The moments are sizes, for each element's outermost atoms, however deep those lie. Each is within a sphere whose radius is about 0.4 of its atom's shortest bond, so a change in that bond at the face changes the value by that alone.", "The cut leaves half of one plane on each side, and a face that ends in a whole plane can have very different values.", "The cut breaks 25.3 La–O (2.44 to 2.77 Å) and 6.3 Li–O (2.09 Å) bonds per nm², for the two new faces together.", "The slab's atoms weren't shaken in DFT, so any distortion that orders the orbitals at the face may have been missed. In our tests with a U on six faces whose ions have a choice of orbitals, shaking lowered two surface energies, by 12 and 23%.", "The slab is bare and stoichiometric. A learned potential (PET-OMat) chose its cut and starting positions, from which r²SCAN relaxed it, with its middle held. A reconstruction may have been missed.", "The remaining notes are on the crystal's structure and ground state.", "With spin–orbit coupling a gap in r²SCAN is usually too narrow, so it needn't be nearer the real one than the gap without.", "The magnetic orders were compared without spin–orbit coupling, which is strong on Os, and can change which is lowest.", "r²SCAN can choose the wrong magnetic order, or give one to a crystal that really has none."], "caution": "Some of these results are doubtful; see the notes after them.", "values": {"surface_energy_J_per_m2": 1.53, "ionisation_energy_eV": 3.1, "electron_affinity_eV": 1.92, "ionisation_energy_hse06_eV": 3.88, "electron_affinity_hse06_eV": 1.48, "gap_at_face_eV": 1.18, "tensile_surface_stress_averaged_over_directions_N_per_m": 1.1, "outer_atoms_move_out_from_slab_middle_A": {"O": 0.02, "La": -0.49}, "moment_within_spheres_of_topmost_atoms_μB": {"Os": 1.25}, "their_moment_within_spheres_in_the_crystal_μB": {"Os": 1.33}}, "structure": {"cell": {"a": 5.562, "b": 5.674, "c": 9.628, "beta": 125.14}, "sites": [["Li", "2a", 0, 0, 0], ["La", "4e", 0.2396, 0.0479, 0.7489], ["Os", "2d", 0.5, 0, 0.5], ["O", "4e", 0.1745, 0.1979, 0.4578], ["O", "4e", 0.2596, 0.7179, 0.455], ["O", "4e", 0.3399, 0.0208, 0.2578]], "relaxed_in": "r²SCAN", "starting_structure": "a calculated one from the Materials Project", "slab": {"atoms": 120, "thickness_A": 23.6, "surface_cell": {"a": 7.95, "b": 7.94, "gamma": 88.9}}}, "ground_state": {"method": "r²SCAN", "program": "dft", "energy_above_hull_meV_per_atom": 0, "magnetic_order": "antiferromagnetic"}, "notes_on_the_results": {"notes": ["The values leave out spin–orbit coupling, which takes the crystal's gap from 1.18 to 1.07 eV, and can move both band edges.", "Another cut of this face, which the learned potential puts about as low or lower, wasn't calculated to the end or failed a check.", "The remaining notes are on the crystal's structure and ground state.", "The ground state's band edges weren't searched for again with spin–orbit coupling, so its gap with that may be too wide.", "Without a U, the gap in r²SCAN of a compound with moments on an open d shell can be several times too narrow."]}, "run_times": {"this_property": ["The learned potential PET-OMat, first guess at the structure, which DFT may not use (40 atoms): 8 s on 4 vCPUs (Intel Xeon).", "The learned potential PET-OMat, screening and relaxations of candidate slabs, 4 runs: from 2.3 min (at most 96 atoms, 1 face) to 14 min (at most 200 atoms, 8 faces) on 16 vCPUs, summing to 25 min.", "r²SCAN single point, 15 runs (spin-polarised): from 15 s (40 atoms, 24 k-points) to 5.8 min (120 atoms, 9 k-points, cell with vacuum) on 16 vCPUs (AMD EPYC), summing to 34 min.", "r²SCAN single point, 3 runs (spin-polarised, cell with vacuum): from 9.3 min (120 atoms, 49 k-points) to 24 min (200 atoms, 25 k-points) on 32 vCPUs, summing to 49 min.", "r²SCAN relaxation in a fixed cell, 5 runs (spin-polarised, cell with vacuum): from 1.7 min (80 atoms, 6 k-points, 8 steps) to 6.0 min (120 atoms, 4 k-points, 11 steps) on 16 vCPUs (AMD EPYC), summing to 22 min.", "r²SCAN single point with band energies, 3 runs (spin-polarised): from 17 s (40 atoms, 16 k-points, bands at 1 k-point) to 8.0 min (120 atoms, 12 k-points, bands at 17 k-points, cell with vacuum) on 16 vCPUs (AMD EPYC), summing to 15 min.", "HSE06 single point (40 atoms, 16 k-points, spin-polarised): 39 s on 32 vCPUs (AMD EPYC).", "HSE06 single point, 2 runs (80 atoms, spin-polarised, cell with vacuum): 3.7 min (4 k-points) and 12 min (6 k-points) on 16 vCPUs (AMD EPYC).", "Together these used 56 vCPU-hours.", "These runs were for 6 cuts of its faces together."]}}